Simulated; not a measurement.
{"formula": "Ba2ZnO3", "space_group": "C2/c", "property": "point defect", "of": {"defect": "Cr on Zn's site"}, "method": {"name": "HSE06 supercell at one k-point, with the atoms held where r²SCAN left them after a search in PBEsol, and corrected for its size", "program": "VASP 6.6.1, with our DFT code for the band gap and the permittivities, and pydefect 0.10.1 for the correction", "known_error": "Twelve levels of V to Ni in five semiconductors, none an oxide or halide, lay 0.2 eV too near the valence band on average and up to 0.75."}, "notes": ["Charges from +4 to −2 were calculated, in a supercell of 72 atoms whose images lie 10.5 Å apart. There, at one mean-value k-point, away from Γ, VASP relaxed 37 defect structures with PBEsol, and then, with r²SCAN, the best at each charge that the defect held. A relaxation stops, often at its first step in the second functional, once it is predicted to gain under 4 meV more in the first or 8 meV in the second, and that gain is counted. One that runs out of steps may have up to 50 meV left. The size correction (after Kumagai and Oba) uses a static permittivity of 17 to 22 by axis.", "Only the nearest neighbours are listed, so longer bonds may be left out.", "The remaining notes are on the crystal's structure and ground state.", "The gap in r²SCAN is typically 20 to 30% too narrow, by our tests."], "caution": "Some of these results are doubtful; see the notes after them.", "structure": {"cell": {"a": 5.849, "b": 11.374, "c": 12.585, "beta": 93.29}, "sites": [["Ba", "8f", 0.2336, 0.2051, 0.3474], ["Ba", "8f", 0.2409, 0.1037, 0.925], ["Zn", "8f", 0.2294, 0.4983, 0.8362], ["O", "4e", 0, 0.003, 0.25], ["O", "4e", 0, 0.4063, 0.25], ["O", "8f", 0.1818, 0.3297, 0.8669], ["O", "8f", 0.2271, 0.0985, 0.5352]], "relaxed_in": "r²SCAN", "starting_structure": "a measured one from the Crystallography Open Database"}, "values": {"host_band_gap_eV": 4.41, "stable_charges": [3, 2, 1, 0, -1, -2], "transition_levels": [{"charges": "+3/+2", "above_valence_band_eV": 0.49, "below_conduction_band_eV": 3.92}, {"charges": "+2/+1", "above_valence_band_eV": 2.29, "below_conduction_band_eV": 2.12}, {"charges": "+1/0", "above_valence_band_eV": 2.97, "below_conduction_band_eV": 1.44}, {"charges": "0/-1", "above_valence_band_eV": 3.76, "below_conduction_band_eV": 0.65}, {"charges": "-1/-2", "above_valence_band_eV": 4.12, "below_conduction_band_eV": 0.28}]}, "ground_state": {"method": "r²SCAN", "program": "our DFT code", "energy_above_hull_meV_per_atom": 0, "magnetic_order": "none"}, "notes_on_the_results": {"notes": ["VASP then ran HSE06 on seven of the defect's structures and on the perfect cell, with the atoms held. Those are the states that were stable in r²SCAN or might become so, and the hybrid hasn't tested any other charge. The valence-band top is the perfect cell's highest level, moved by r²SCAN's step from its k-point to the true top, and the gap of 4.4 eV is HSE06's by our DFT code.", "As the Fermi level rises through the gap, the defect's charge goes from +3 to +2, then +1, then 0, then −1, then −2. (+3/+2) lies 0.49 eV above the valence-band top and 3.92 eV below the conduction-band bottom. (+2/+1) lies 2.29 eV above the valence-band top and 2.12 eV below the conduction-band bottom. (+1/0) lies 2.97 eV above the valence-band top and 1.44 eV below the conduction-band bottom. (0/−1) lies 3.76 eV above the valence-band top and 0.65 eV below the conduction-band bottom. (−1/−2) lies 4.12 eV above the valence-band top and 0.28 eV below the conduction-band bottom.", "Counting from the valence-band top, the study from r²SCAN's energies, in the same gap, has (+4/+3) at 0.21 eV; (+3/+2) at 0.93 eV; (+2/+1) at 2.62 eV; (+1/0) at 3.11 eV; (0/−1) at 3.68 eV; (−1/−2) at 4.12 eV.", "At a charge of +3, with one unpaired electron and 97% of the atoms' spin on one Cr, it has 4 O at 1.70 Å, where Zn had 4 O at 1.97 to 2.00 Å. At a charge of +2, with two unpaired electrons and 95% of the atoms' spin on one Cr, it has 4 O at 1.77 Å, where Zn had 4 O at 1.97 to 2.00 Å. At a charge of +1, with three unpaired electrons and 96% of the atoms' spin on one Cr, it has 4 O at 1.87 to 1.90 Å, where Zn had 4 O at 1.97 to 2.00 Å. At a charge of 0, with four unpaired electrons and 95% of the atoms' spin on one Cr, it has 4 O at 1.96 to 2.01 Å, where Zn had 4 O at 1.97 to 2.00 Å. At a charge of −1, with five unpaired electrons and 89% of the atoms' spin on one Cr, it has 4 O at 2.04 to 2.18 Å, where Zn had 4 O at 1.97 to 2.00 Å, and lies 0.4 Å off the site.", "At a charge of +4, HSE06 leaves a force of 1.3 eV/Å, net of any in the perfect cell, on an atom of a localised state that misses being stable by 0.49 eV, so that state might gain up to some tenths of an eV by relaxing.", "Where Cr has a partly filled d or f shell, its levels are less sure, since its structures and spins are r²SCAN's, and a hybrid too can misplace such a shell. That near the conduction-band bottom, and at so high a charge, (−1/−2) may not lie in the gap at all, given the error of the correction for the cell's size.", "HSE06 often makes so wide a gap too narrow, by a few tenths of an eV or, in the widest, by over 2 eV, so levels may lie further from one edge or both than is given, and one just inside the true gap may be missed."]}, "run_times": {"this_property": ["Our DFT code, r²SCAN single point (24 atoms, 24 k-points): 13 s on 4 vCPUs (AMD EPYC).", "Our DFT code, HSE06 single point with band energies (24 atoms, 20 k-points, bands at 1 k-point): 2.6 min on 16 vCPUs (AMD EPYC).", "Our DFT code, r²SCAN single point with band energies (24 atoms, 50 k-points, bands at 4 k-points): 10 s on 16 vCPUs (AMD EPYC).", "Our DFT code, r²SCAN DFPT Γ-point phonons, permittivity and Born charges with their ground state (24 atoms, 24 k-points, further k-points of its own for the field's response): 72 s on 16 vCPUs (AMD EPYC).", "pydefect, finite-size charge corrections, 42 runs: 2 to 3 s each on 4 vCPUs, summing to 96 s.", "Its runs, timed or not, include those on the perfect crystal, and the semilocal search for the defect's structures."]}}